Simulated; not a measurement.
{"formula": "RbH2AsO4", "space_group": "Fdd2", "property": "refractive index and optical absorption", "method": {"name": "r²SCAN by independent particles, moved to HSE06's gap, without excitons, local fields, phonons or spin–orbit coupling", "program": "dft", "known_error": "In our tests on 54 crystals with direct gaps over 1.2 eV, it missed the refractive index measured below the gap by 3% on average, while Abbe numbers were about a quarter too high, and absorption near the edge was often only half the measured."}, "notes": ["The onsets share the error of HSE06's gap. In our tests on 19 crystals other than halides to which it gave over 6 eV, HSE06 missed the measured gap, mostly an edge of absorption, by 0.65 eV on average, and was usually too narrow.", "The remaining notes are on the crystal's structure and ground state.", "The gap in r²SCAN is typically 20 to 30% too narrow, by our tests."], "values": {"refractive_index_at_long_wavelengths": 1.56, "electronic_permittivity": 2.43, "refractive_index_at_589_nm": 1.57, "refractive_index_at_589_nm_by_polarisation": {"along a": 1.57, "along b": 1.6, "along c": 1.55}, "birefringence_at_long_wavelengths": 0.052, "birefringence_at_589_nm": 0.054, "abbe_number": 62, "onset_of_direct_absorption_at_1_per_μm_eV": 6.35, "onset_above_band_gap_eV": 0.3, "onset_of_direct_absorption_at_10_per_μm_eV": 7.19, "direct_absorption_at_589_nm_per_μm": 0, "efficiency_of_an_ideal_solar_cell_0.5_μm_thick_by_direct_absorption_percent": 0.0}, "measured": ["Measured on RbH2AsO4 (I-42d): refractive index 1.5121 (at 1000 nm, along c).", "Measured on RbH2AsO4 (I-42d): refractive index 1.5603 (at 589 nm, in the basal plane).", "Measured on RbH2AsO4 (I-42d): refractive index 1.5232 (at 589 nm, along c).", "Measured on RbH2AsO4 (I-42d): refractive index 1.5432 (at 1000 nm, in the basal plane).", "Measured on RbH2AsO4 (I-42d): refractive index 1.55 (single crystal, at 347 nm, along c, 293 K).", "Measured on RbH2AsO4 (tetragonal I, I-42d): refractive index 1.52 (at 546 nm, along c, 298 K).", "Measured on RbH2AsO4 (I-42d): refractive index 1.55 (single crystal, at 1060 nm, in the basal plane).", "Measured on RbH2AsO4 (I-42d): refractive index 1.5241 (at 546 nm, along c)."], "structure": {"cell": {"a": 11.002, "b": 11.185, "c": 7.453}, "sites": [["Rb", "8a", 0, 0, 0], ["H", "16b", 0.0665, 0.2154, 0.631], ["As", "8a", 0, 0, 0.5191], ["O", "16b", 0.0329, 0.3781, 0.1368], ["O", "16b", 0.1302, 0.2826, 0.6259]], "relaxed_in": "r²SCAN", "starting_structure": "a calculated one from the Open Quantum Materials Database"}, "ground_state": {"method": "r²SCAN", "program": "dft", "energy_above_hull_meV_per_atom": 0, "magnetic_order": "none"}, "notes_on_the_results": {"notes": ["Every transition is moved up by 1.21 eV, which makes the least direct gap 6.05 eV, as in HSE06. That is also its band gap.", "The transition across r²SCAN's least direct gap, at Γ, is weak: its Kane energy 2|p|²/m is 0.14 eV, as a mean over polarisations (0.41 along a, 0.00 along b and 0.00 along c). The first transition at that point whose mean Kane energy is 1 eV or more lies 0.27 eV higher.", "Some polarisation reaches 1 per μm at 6.31 eV, and at 6.47 eV all of them do, a spread of 0.16 eV. By axis, it is first reached at 6.31 eV along a, 6.47 eV along b and 6.36 eV along c.", "Up to 13 eV, the mean ε₂, smoothed by 0.1 eV, has peaks of 1.5 at 8.3 eV, 2.4 at 11.0 eV and 2.0 at 11.9 eV."]}, "run_times": {"this_property": ["HSE06 single point with band energies (16 atoms, 3×3×3 k-mesh, bands at 4 k-points): 9 s on 16 vCPUs (AMD EPYC).", "r²SCAN single point with independent-particle optics (16 atoms, 72 k-points, 36-point k-mesh for the optics, 100 bands, k·p interpolation between the k-points): 57 s on 4 vCPUs (Intel Xeon).", "r²SCAN single point with independent-particle optics (16 atoms, 72 k-points, 1 k-point for the optics, 31 empty bands): 29 s on 4 vCPUs (Intel Xeon).", "Together these used 8.1 vCPU-minutes."]}}